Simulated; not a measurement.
{"formula": "Mg3Ga8", "space_group": "C2/m", "property": "optical response and colour of a metal", "method": {"name": "r²SCAN", "program": "dft", "known_error": "In our tests on 21 metals, its reflectance near 633 nm missed the measured one by 4 percentage points in the median, but by 19 to 28 in copper, TiN and AuAl₂, and in an earlier test by 38 in VN."}, "notes": ["The spectrum is that of independent particles, without local fields or spin–orbit coupling. The free electrons' damping isn't calculated, but taken as 0.1 eV. The transitions between bands are smeared by 0.1 eV, and their lifetimes, which would smooth peaks and dips, are left out.", "A reflectance is a flat surface's at normal incidence, and the colour is that of its mirror reflection in daylight. They and ε are means over polarisations. The film is free-standing and has that mean ε, and the sunlight is AM1.5G. The sphere is far smaller than the wavelength, and a value for a range is a mean over photon energy.", "The lowest plasmon is taken as the first energy at which ε₁ rises through zero with an ε₂ under 2, or under 5 if that zero is sharp. The strongest peak of energy loss can lie far higher. Over 8 eV ε₁ often grazes zero, so the plasmon can be many eV wide, and another zero could have counted. Its energy hasn't been tested against measurement."], "caution": "The crystal's structure or ground state is in some doubt; see the notes after the results.", "structure": {"cell": {"a": 9.686, "b": 3.988, "c": 10.466, "beta": 94.11}, "sites": [["Mg", "2a", 0, 0, 0], ["Mg", "4i", 0.147, 0, 0.6087], ["Ga", "4i", 0.1382, 0, 0.2585], ["Ga", "4i", 0.2849, 0, 0.9099], ["Ga", "4i", 0.428, 0, 0.5945], ["Ga", "4i", 0.4122, 0, 0.1827]], "relaxed_in": "r²SCAN", "starting_structure": "a calculated one from the Alexandria database"}, "values": {"unscreened_plasma_energy_of_free_electrons_eV": 7.44, "least_unscreened_plasma_energy_over_polarisations_eV": 6.95, "polarisation_of_plasmon_and_onset": "in the direction in which the crystal conducts best", "lowest_plasmon_eV": 13.58, "interband_onset_eV": null, "reflectance_percent": {"450 nm": 82, "550 nm": 82, "633 nm": 82, "650 nm": 82}, "permittivity_at_633_nm": {"ε1": -38, "ε2": 33}, "interband_ε2": {"0.5 eV": 154, "0.75 eV": 89, "1 eV": 74, "1.25 eV": 64, "1.5 eV": 49, "2 eV": 31, "3 eV": 11, "5 eV": 2.2}, "plasmonic_quality_−ε1/ε2_at_633_nm": 1.1, "colour_CIELAB": {"L*": 93, "a*": 0, "b*": 0, "C*": 0}, "sunlight_absorbed_by_an_opaque_piece_percent": 17, "daylight_through_a_10_nm_film_percent": 10, "width_of_hyperbolic_range_eV": 0.0, "absorption_of_a_small_sphere_in_water_um2_per_um3": {"400 to 700 nm": 5.3, "700 to 1350 nm": 1.7}, "mean_interband_ε2_from_800_to_2500_nm": 80}, "ground_state": {"method": "r²SCAN", "program": "dft", "energy_above_hull_meV_per_atom": 86, "magnetic_order": "none"}, "notes_on_the_results": {"notes": ["The free electrons' plasma energy is 7.44 eV (7.9 along b, 7.5 at 18° from a and 7.0 at 23° from c). The plasmon is given for light polarised in the direction in which the crystal conducts best. With the transitions between bands, the lowest plasmon lies at 13.58 eV, where that polarisation's ε₁ rises through zero and ε₂, with the free electrons' part, is 0.08.", "For light polarised in the direction in which the crystal conducts best, the ε₂ of the transitions between bands is already over 1 at 0.3 eV, the lowest energy that is looked at, so no onset is given. A clear window, in which it stays under 1 just above the plasmon, is looked for only where the plasmon lies under 5 eV.", "At 633 nm, depending on the polarisation, the reflectance runs from 80 to 84%, a contrast of 5 points by the unrounded values.", "The absorption of a small sphere of it in water has no strong, clear peak between 0.5 and 5 eV, but rises to 49 μm² per μm³ by 5 eV. The sphere's plasmon needs ε₁ near −3.5 and a small ε₂.", "The remaining notes are on the crystal's structure and ground state.", "The crystal's relaxation moved far from the starting structure."]}, "run_times": {"this_property": ["r²SCAN single point with independent-particle optics (11 atoms, 384 k-points, 192-point k-mesh for the optics, 130 bands, k·p interpolation between the k-points): 60 s on 16 vCPUs (AMD EPYC)."]}}